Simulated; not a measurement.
{"formula": "Cu3SbTe4", "space_group": "I-42m", "property": "Bader charges", "method": {"name": "r²SCAN+rVV10, with Bader's analysis of the density", "program": "our DFT code", "known_error": "In our tests on over 100 crystals, our DFT code's and VASP's mean charges of an element differed by 0.01 e in the median, and by about 0.3 e at most, in perchlorates, where our DFT code's match a calculation with all the electrons."}, "notes": ["A Bader charge is not an oxidation state: in a salt it's usually smaller, and in an alloy it also counts how the atoms share the space.", "Our own script averages the atoms' charges, and gives any maximum of the density on a bond between two like atoms of a non-metal or metalloid to those atoms.", "Electrons between the atoms, as in an electride, count as an atom's unless the density has a maximum there.", "The values leave out spin–orbit coupling.", "The remaining notes are on the crystal's structure and ground state.", "r²SCAN+rVV10 puts Cu's and Ag's filled d levels too high, so such a compound's gap is typically 0.6 to 1.1 eV too narrow, and can close."], "caution": "The crystal's structure or ground state is in some doubt; see the notes after the results.", "structure": {"cell": {"a": 6.049, "c": 11.995}, "sites": [["Cu", "2a", 0, 0, 0], ["Cu", "4d", 0, 0.5, 0.25], ["Sb", "2b", 0, 0, 0.5], ["Te", "8i", 0.2297, 0.2297, 0.136]], "relaxed_in": "r²SCAN+rVV10", "starting_structure": "a calculated one from the Alexandria database"}, "values": {"mean_charges_e": {"Cu": 0.2, "Sb": 0.49, "Te": -0.27}, "mean_basin_volumes_Å3": {"Cu": 16.7, "Sb": 29.6, "Te": 34.9}}, "ground_state": {"method": "r²SCAN+rVV10", "program": "our DFT code", "energy_above_hull_meV_per_atom": 28, "magnetic_order": "none"}, "notes_on_the_results": {"notes": ["The remaining notes are on the crystal's structure and ground state.", "Learned potentials relaxed some other structures of this formula and put them higher, and DFT didn't calculate them, so one may still be lower."]}, "run_times": {"this_property": ["Our DFT code, r²SCAN+rVV10 single point with Bader charges (8 atoms, 432 k-points): 27 s on 4 vCPUs (AMD EPYC)."]}}